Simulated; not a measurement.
{"material": "amorphous Al₂O₃", "defect": "interstitial Fe", "method": "These results are calculated by density functional theory, in the hybrid HSE06 unless a key names another functional. The film is modelled by 6 periodic cells, with no surface, which were chosen from 8 for a low energy and a wide gap. First the learned potential PET-MAD-S 1.6 quenched them from the melt at about 60 K/ps, with springs to keep hot anions from pairing. r²SCAN then aged each by keeping whichever of over 100 local disturbances lowered it, and r²SCAN+rVV10 relaxed it to zero stress. Plain r²SCAN then relaxed its atoms once more. Each site is a random hollow of a cell. The film only relaxes about the defect, and isn't melted or annealed with it, so an impurity that was there during growth may be bonded otherwise. The search can move the defect by a bond or more, and to another place at each charge. Our plane-wave PAW DFT code relaxed each charge at fixed volume and spin, first in r²SCAN (500 eV) from distorted starts and from the neighbouring charges' structures, and then in HSE06 (450 eV) from the best of those, at the k-point (¼, ¼, ¼), with Γ too for the band edges. Spin–orbit coupling and zero-point motion are left out. Charged cells have Kumagai and Oba's correction, and vertical levels that of Gake et al., both in our own code, with the film's dielectric constants from perturbation theory in r²SCAN, at Γ in one to three of its cells.", "known_error": "In our tests, mostly on vacancies, H and main-group guests in oxides and nitrides, a site's thermodynamic level in HSE06 moved by 0.05 eV in VASP at the same structures (root mean square), by 0.2 in a cell four times as large, and by 0.2 with 60% more starts, which moved a mean of six sites by 0.1. Most hardly moved, and a few by 1 eV or more. Those starts moved HSE06's vertical levels by 0.4 eV, and formation energies in both HSE06 and r²SCAN by 0.2, apart from two sites in Si₃N₄. Where we compared them, HSE06's gaps of such cells lay from about 1.5 eV under measured ones (SiO₂ and AlN) to about 1 over (Nb₂O₅), so whether a level near an edge is in a real film's gap isn't settled.", "check_against_measurements": "In HSE06, eleven vertical levels in amorphous oxides were 0.9 eV from measured absorption, photoemission and detrapping energies (root mean square), which misses our bar of 0.6, though an absorption also has the attraction that these leave out. The error in a change was 1.2 eV, against 2.1 for predicting none. HSE06's thermodynamic levels in two silicate glasses failed against redox potentials in melts: under 80% of pairs were in order, and changes were worse than predicting none. A melt compensates each charge and these cells don't, and the errors follow the defect's charge, by about 1 eV for each unit.", "definitions": "A level is the Fermi level at which two relaxed charges are equal in energy, whatever barrier lies between them. A vertical level keeps the atoms of its first charge, and has no attraction between electron and hole. Each method's edges are its own highest filled and lowest empty levels of the same cell with nothing added. They can be tail states, and they and the film's own traps can lie on the miscoordinated atoms that a fast quench leaves. U is the level at which a charge gains an electron less that at which it loses one. It is given only at sites where every carrier is on or beside the defect, and the spin on the Fe changes in both steps with no bond between anions made or broken, so its mean needn't be the difference of the mean levels. A carrier counts as spread if under about half of it lies in a sphere of 15 atoms' volume. So small a cell can't hold a shallow, hydrogen-like state. A state with no unpaired electron is spin-restricted. Each method has its own state of each charge, which is the lowest that it found, except that one with a spread carrier has to be 0.7 eV lower to count, and one with a carrier trapped elsewhere 0.5 eV. Charges that weren't tried can be lower, as the film itself can trap further carriers. A bond is any contact within 0.45 Å of the covalent radii's sum that no third atom bridges at over 80°. Formation energies have the Fermi level at the method's own valence edge, and exchange atoms with bcc Fe. They leave out what the glass itself gained, where undoing the defect shows a gain. If the Fe held all the change, its formal valence would be the charge. An atom's spin or share is that in its Voronoi cell.", "charges_tried": ["+3", "+2", "+1", "0"], "charges_left_out_as_too_large_for_the_cell": ["+4"], "site": "4 of 6", "place_angstrom": [7.71, 8.04, 10.65], "the_host_cells_atoms_by_number_of_bonds_in_r2scan": {"Al": {"4": 21, "5": 19, "6": 4}, "O": {"2": 3, "3": 55, "4": 8}}, "structure_before_relaxing_made_from_the_r2scan_host": {"lattice_angstrom": [[10.424, -0.027, -0.093], [-0.027, 10.313, 0.183], [-0.093, 0.183, 10.787]], "positions_angstrom": {"Al1": [9.85, 7.89, 7.23], "Al2": [8.38, 10.27, 3.46], "Al3": [8.18, 6.14, 5.24], "Al4": [0.93, 5.05, 7.98], "Al5": [5.69, 5.9, 3.45], "Al6": [1.79, 2.8, 6.66], "Al7": [2.08, 7.62, 9.2], "Al8": [0.08, 8.21, 1.06], "Al9": [9.79, 3.28, 1.02], "Al10": [8.71, 2.98, 4.95], "Al11": [10.12, 2.55, 9.22], "Al12": [8.47, 6.77, 2.45], "Al13": [10.08, 0.54, 0.66], "Al14": [3.24, 4.98, 10.33], "Al15": [7.33, 9.26, 1.21], "Al16": [2.07, 2.69, 1.3], "Al17": [3.7, 8.1, 3.71], "Al18": [0.57, 10.31, 8.27], "Al19": [4.55, 8.71, 7.82], "Al20": [1.11, 3.77, 4.0], "Al21": [7.0, 4.53, 1.14], "Al22": [7.27, 2.22, 7.83], "Al23": [0.56, 6.94, 4.16], "Al24": [3.09, 0.66, 7.78], "Al25": [1.94, 8.87, 6.0], "Al26": [5.42, 0.74, 9.89], "Al27": [2.8, 9.81, 0.2], "Al28": [8.32, 0.25, 6.35], "Al29": [4.83, 7.76, 10.85], "Al30": [5.78, 5.76, 9.36], "Al31": [1.36, 9.85, 2.83], "Al32": [8.49, 5.01, 8.98], "Al33": [4.83, 2.98, 2.82], "Al34": [5.96, 4.3, 5.68], "Al35": [7.58, 2.14, 2.01], "Al36": [8.29, 9.9, 9.42], "Al37": [4.92, 10.07, 2.38], "Al38": [0.58, 5.84, 0.12], "Al39": [6.44, 8.54, 5.09], "Al40": [7.16, 7.53, 7.83], "Al41": [3.32, 6.19, 6.44], "Al42": [2.79, 5.4, 2.52], "Al43": [4.75, 3.17, 8.2], "Al44": [2.83, 1.24, 3.98], "O45": [5.56, 4.17, 3.92], "O46": [1.97, 10.01, 4.57], "O47": [4.52, 1.31, 3.33], "O48": [7.72, 4.46, 5.35], "O49": [6.88, 5.97, 2.14], "O50": [10.33, 3.52, 5.09], "O51": [4.58, 10.24, 8.76], "O52": [5.96, 8.41, 6.79], "O53": [3.22, 9.2, 2.4], "O54": [8.24, 1.85, 3.64], "O55": [3.39, 2.39, 7.51], "O56": [9.81, 0.73, 9.14], "O57": [4.82, 5.53, 5.99], "O58": [9.09, 9.28, 0.43], "O59": [5.7, 8.5, 1.32], "O60": [8.51, 8.28, 8.72], "O61": [3.24, 8.37, 10.4], "O62": [0.69, 3.5, 2.28], "O63": [7.19, 5.14, 10.3], "O64": [3.4, 7.29, 7.88], "O65": [0.7, 7.7, 10.39], "O66": [2.95, 3.34, 10.73], "O67": [8.33, 1.98, 6.3], "O68": [3.35, 9.64, 6.79], "O69": [8.52, 3.22, 8.68], "O70": [0.81, 8.07, 2.81], "O71": [9.85, 5.92, 7.98], "O72": [3.28, 3.71, 2.51], "O73": [7.43, 0.41, 7.87], "O74": [9.67, 6.57, 1.18], "O75": [8.33, 7.39, 6.39], "O76": [7.07, 5.76, 8.03], "O77": [0.75, 3.31, 8.11], "O78": [4.43, 4.73, 8.86], "O79": [4.77, 5.8, 0.14], "O80": [2.07, 4.93, 6.65], "O81": [6.86, 10.19, 10.44], "O82": [9.73, 9.74, 6.96], "O83": [2.08, 0.24, 9.22], "O84": [9.32, 6.28, 3.92], "O85": [8.41, 3.87, 1.92], "O86": [2.13, 5.55, 0.95], "O87": [8.74, 1.76, 0.73], "O88": [8.11, 8.49, 2.66], "O89": [1.13, 9.77, 0.95], "O90": [5.97, 3.09, 6.9], "O91": [7.7, 9.79, 5.05], "O92": [1.84, 5.76, 9.33], "O93": [1.09, 8.53, 7.98], "O94": [2.3, 2.68, 4.87], "O95": [6.9, 0.36, 2.12], "O96": [0.58, 2.12, 0.19], "O97": [2.08, 1.26, 2.37], "O98": [9.89, 4.59, 10.34], "O99": [0.5, 7.74, 5.73], "O100": [5.18, 9.02, 3.98], "O101": [2.96, 7.53, 5.2], "O102": [1.43, 1.04, 6.93], "O103": [5.89, 2.27, 9.2], "O104": [5.72, 7.63, 9.23], "O105": [1.58, 5.5, 3.81], "O106": [10.02, 0.15, 2.51], "O107": [4.37, 0.39, 0.47], "O108": [6.69, 6.85, 4.54], "O109": [6.06, 3.04, 1.57], "O110": [4.11, 6.49, 2.99], "Fe111": [7.71, 8.04, 10.65]}}, "gap_in_hse06_ev": 5.44, "gap_in_r2scan_ev": 4.34, "levels": [{"charges": "+3/+2", "above_valence_edge_in_hse06_ev": 0.92, "below_conduction_edge_in_hse06_ev": 4.51, "above_valence_edge_in_r2scan_ev": 0.36}, {"charges": "+2/+1", "above_valence_edge_in_hse06_ev": 3.24, "below_conduction_edge_in_hse06_ev": 2.2, "above_valence_edge_in_r2scan_ev": 2.08}, {"charges": "+1/0", "above_valence_edge_in_hse06_ev": 4.48, "below_conduction_edge_in_hse06_ev": 0.96, "above_valence_edge_in_r2scan_ev": 3.41}], "vertical_levels": [{"from_charge": "+3", "to_charge": "+2", "above_valence_edge_in_hse06_ev": 2.23, "below_conduction_edge_in_hse06_ev": 3.21}, {"from_charge": "+2", "to_charge": "+3", "above_valence_edge_in_hse06_ev": -0.45, "below_conduction_edge_in_hse06_ev": 5.89, "notes_on_hse06": ["Here it lies within the valence band."]}, {"from_charge": "+2", "to_charge": "+1", "above_valence_edge_in_hse06_ev": 5.13, "below_conduction_edge_in_hse06_ev": 0.31}, {"from_charge": "+1", "to_charge": "+2", "above_valence_edge_in_hse06_ev": 1.77, "below_conduction_edge_in_hse06_ev": 3.67}, {"from_charge": "0", "to_charge": "+1", "above_valence_edge_in_hse06_ev": 2.96, "below_conduction_edge_in_hse06_ev": 2.48}], "u_by_charge_in_hse06_ev": {"+2": 2.32, "+1": 1.24}, "states_in_hse06": [{"charge": "+3", "unpaired_electrons": 5, "carriers": "on or beside the defect", "lowest_of_the_charges_tried_at_fermi_levels": "below 0.92 eV", "formation_energy_in_r2scan_ev": -2.03, "correction_included_in_hse06_ev": 2.4, "bonds_of_the_added_Fe": "O at 1.85, O at 1.88, O at 1.94, O at 1.97 Å", "atoms_with_most_spin": [{"atom": "Fe111", "spin": 4.21}, {"atom": "O74", "spin": 0.21, "from_the_added_atom_angstrom": 1.9, "bonds": "Al at 1.83, Fe at 1.85, Al at 1.87 Å"}, {"atom": "O59", "spin": 0.17, "from_the_added_atom_angstrom": 1.9, "bonds": "Al at 1.76, Al at 1.82, Fe at 1.94 Å"}, {"atom": "O60", "spin": 0.17, "from_the_added_atom_angstrom": 1.9, "bonds": "Al at 1.82, Al at 1.85, Fe at 1.88 Å"}], "other_minima": [{"uncorrected_energy_over_this_in_hse06_ev": 0.34, "unpaired_electrons": 5}], "unpaired_electrons_tried_in_either_method": [1, 3, 5], "starts": {"HSE06": 2, "r²SCAN": 19}, "largest_force_ev_per_angstrom": 0.037, "relaxed_positions_of_atoms_that_moved_over_0.15_angstrom": {"Al1": [10.02, 7.8, 7.13], "Al2": [8.4, 10.42, 3.54], "Al4": [1.04, 5.02, 7.85], "Al5": [5.58, 5.87, 3.77], "Al6": [1.71, 2.57, 6.65], "Al12": [8.1, 6.99, 2.81], "Al14": [3.34, 4.86, 10.31], "Al15": [7.38, 9.47, 1.27], "Al18": [0.57, 10.16, 8.43], "Al21": [6.87, 4.64, 1.21], "Al25": [2.04, 8.95, 5.88], "Al27": [2.84, 9.68, 0.35], "Al29": [4.9, 7.61, 10.71], "Al30": [5.79, 5.65, 9.23], "Al37": [4.86, 10.34, 2.51], "Al38": [0.86, 5.66, -0.09], "Al39": [6.49, 8.66, 5.0], "Al41": [3.39, 6.28, 6.33], "O49": [6.72, 5.92, 2.36], "O57": [4.94, 5.7, 5.7], "O59": [6.43, 8.0, 0.77], "O60": [8.17, 8.19, 9.07], "O61": [3.29, 8.23, 10.49], "O63": [7.29, 5.47, 10.37], "O65": [0.66, 7.55, 10.53], "O74": [9.14, 6.86, 1.3], "O75": [8.4, 7.35, 6.52], "O79": [4.9, 5.65, 0.07], "O80": [2.16, 5.05, 6.56], "O81": [6.92, 10.43, 10.52], "O82": [9.57, 9.58, 7.3], "O83": [2.12, 0.08, 9.31], "O86": [2.27, 5.44, 0.9], "O88": [7.97, 8.75, 2.83], "O93": [1.06, 8.41, 8.11], "O94": [2.14, 2.65, 4.9], "O95": [6.74, 0.48, 2.14], "O102": [1.35, 0.84, 7.0], "O104": [5.65, 7.47, 9.04], "O107": [4.47, 0.24, 0.52], "O108": [6.86, 6.98, 4.48], "Fe111": [7.85, 7.33, 10.71]}}, {"charge": "+2", "unpaired_electrons": 4, "carriers": "on or beside the defect", "lowest_of_the_charges_tried_at_fermi_levels": "above 0.92 eV and below 3.24 eV", "formation_energy_in_r2scan_ev": -1.67, "correction_included_in_hse06_ev": 1.15, "bonds_of_the_added_Fe": "O at 1.92, O at 1.93, O at 2.15, O at 2.19 Å", "atoms_with_most_spin": [{"atom": "Fe111", "spin": 3.66}], "unpaired_electrons_tried_in_either_method": [0, 2, 4], "starts": {"HSE06": 2, "r²SCAN": 15}, "largest_force_ev_per_angstrom": 0.014, "relaxed_positions_of_atoms_that_moved_over_0.15_angstrom": {"Al1": [9.98, 7.83, 7.14], "Al5": [5.6, 5.86, 3.73], "Al6": [1.74, 2.61, 6.66], "Al12": [8.15, 6.95, 2.75], "Al18": [0.56, 10.19, 8.39], "Al25": [2.04, 8.92, 5.88], "Al27": [2.84, 9.69, 0.33], "Al29": [4.9, 7.62, 10.72], "Al37": [4.87, 10.31, 2.49], "Al38": [0.82, 5.67, -0.06], "O49": [6.75, 5.89, 2.35], "O50": [10.23, 3.63, 5.06], "O57": [4.9, 5.68, 5.71], "O59": [6.31, 8.03, 0.84], "O60": [8.2, 8.26, 8.96], "O63": [7.25, 5.33, 10.33], "O65": [0.67, 7.56, 10.53], "O74": [9.24, 6.79, 1.32], "O79": [4.86, 5.67, 0.06], "O81": [6.93, 10.42, 10.52], "O82": [9.62, 9.64, 7.18], "O83": [2.11, 0.11, 9.3], "O86": [2.25, 5.44, 0.9], "O88": [8.0, 8.71, 2.82], "O93": [1.02, 8.44, 8.13], "O94": [2.15, 2.65, 4.89], "O95": [6.76, 0.45, 2.13], "O102": [1.38, 0.89, 6.99], "O104": [5.63, 7.49, 9.03], "O107": [4.45, 0.27, 0.51], "O108": [6.83, 6.96, 4.49], "Fe111": [7.96, 7.34, 10.64]}}, {"charge": "+1", "unpaired_electrons": 3, "carriers": "on or beside the defect", "lowest_of_the_charges_tried_at_fermi_levels": "above 3.24 eV and below 4.48 eV", "formation_energy_in_r2scan_ev": 0.41, "correction_included_in_hse06_ev": 0.43, "bonds_of_the_added_Fe": "O at 1.92, O at 1.96, O at 2.13, Al at 2.54 Å", "atoms_with_most_spin": [{"atom": "Fe111", "spin": 2.99}], "unpaired_electrons_tried_in_either_method": [1, 3, 5], "starts": {"HSE06": 3, "r²SCAN": 13}, "largest_force_ev_per_angstrom": 0.014, "relaxed_positions_of_atoms_that_moved_over_0.15_angstrom": {"Al1": [9.96, 7.84, 7.13], "Al5": [5.62, 5.87, 3.67], "Al12": [8.31, 6.85, 2.62], "Al38": [0.72, 5.77, 0.01], "O49": [6.79, 5.95, 2.27], "O57": [4.88, 5.61, 5.73], "O60": [8.31, 8.28, 8.91], "O74": [9.47, 6.66, 1.24], "O82": [9.64, 9.66, 7.1], "Fe111": [8.3, 7.09, 10.41]}}, {"charge": "0", "unpaired_electrons": 2, "carriers": "on or beside the defect", "lowest_of_the_charges_tried_at_fermi_levels": "above 4.48 eV", "formation_energy_in_r2scan_ev": 3.82, "bonds_of_the_added_Fe": "O at 1.98, O at 2.07, O at 2.30, Al at 2.60, Al at 2.81 Å", "atoms_with_most_spin": [{"atom": "Fe111", "spin": 2.58}, {"atom": "Al15", "spin": -0.17, "from_the_added_atom_angstrom": 2.8, "bonds": "O at 1.79, O at 1.81, O at 1.82, O at 1.96, O at 2.02, Fe at 2.81 Å"}, {"atom": "Al12", "spin": -0.12, "from_the_added_atom_angstrom": 2.7, "bonds": "O at 1.77, O at 1.82, O at 1.82, O at 1.83 Å"}], "other_minima": [{"uncorrected_energy_over_this_in_hse06_ev": 0.08, "unpaired_electrons": 4}], "unpaired_electrons_tried_in_either_method": [0, 2, 4], "starts": {"HSE06": 2, "r²SCAN": 15}, "largest_force_ev_per_angstrom": 0.036, "relaxed_positions_of_atoms_that_moved_over_0.15_angstrom": {"Al5": [5.61, 5.85, 3.65], "Al12": [8.34, 6.81, 2.36], "Al15": [7.31, 9.09, 1.18], "O49": [6.78, 5.87, 2.31], "O57": [4.84, 5.57, 5.84], "Fe111": [8.32, 7.2, 10.43]}}]}